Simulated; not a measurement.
{"formula": "C7H8BrNO2S", "space_group": "P2_1/c", "property": "Bader charges", "method": {"name": "r²SCAN+rVV10, with Bader's analysis of the density", "program": "our DFT code", "known_error": "In our tests on over 100 crystals, our DFT code's and VASP's mean charges of an element differed by 0.01 e in the median, and by about 0.3 e at most, in perchlorates, where our DFT code's match a calculation with all the electrons."}, "notes": ["Sites are numbered by element in the order of the structure's list, and are given only where an element's atoms differ by 0.05 e or more.", "A Bader charge is not an oxidation state: in a salt it's usually smaller, and in an alloy it also counts how the atoms share the space.", "Our own script averages the atoms' charges, and gives any maximum of the density on a bond between two like atoms of a non-metal or metalloid to those atoms.", "The remaining notes are on the crystal's structure and ground state.", "In a crystal of molecules, the gap in r²SCAN+rVV10 was typically 35 to 45% narrower than by G₀W₀ in our tests."], "values": {"mean_charges_e": {"C": 0.0, "H": 0.14, "O": -1.4, "N": -1.41, "S": 3.13, "Br": -0.09}, "charges_of_unlike_sites_e": {"C1": -0.21, "C2": 0.34, "C3": -0.01, "C4": 0.0, "C5": -0.13, "C6": 0.01, "C7": 0.02, "H1": 0.1, "H2": 0.12, "H3": 0.1, "H4": 0.48, "H5": 0.08, "H6": 0.1, "H7": 0.09, "H8": 0.09}, "mean_basin_volumes_Å3": {"C": 10.8, "H": 5.8, "O": 18.4, "N": 13.9, "S": 5.7, "Br": 35.0}}, "structure": {"cell": {"a": 9.626, "b": 5.623, "c": 15.992, "beta": 96.8}, "sites": [["C", "4e", 0.0077, 0.2436, 0.3976], ["C", "4e", 0.3228, 0.2468, 0.8341], ["C", "4e", 0.3336, 0.0289, 0.2983], ["C", "4e", 0.4281, 0.1642, 0.8945], ["C", "4e", 0.4437, 0.0227, 0.6206], ["C", "4e", 0.4519, 0.6092, 0.8199], ["C", "4e", 0.4548, 0.6964, 0.0821], ["H", "4e", 0.049, 0.6638, 0.1584], ["H", "4e", 0.0634, 0.6995, 0.558], ["H", "4e", 0.0856, 0.12, 0.4277], ["H", "4e", 0.1536, 0.1646, 0.7496], ["H", "4e", 0.2504, 0.536, 0.7523], ["H", "4e", 0.3718, 0.7402, 0.5358], ["H", "4e", 0.4192, -0.0099, 0.922], ["H", "4e", 0.4618, 0.7809, 0.7906], ["O", "4e", 0.0032, 0.1394, 0.1884], ["O", "4e", 0.1713, 0.6074, 0.4383], ["N", "4e", 0.208, 0.0989, 0.8033], ["S", "4e", 0.0952, 0.0023, 0.8656], ["Br", "4e", 0.2805, 0.208, 0.5901]], "relaxed_in": "r²SCAN+rVV10", "starting_structure": "a measured one from the Crystallography Open Database"}, "ground_state": {"method": "r²SCAN+rVV10", "program": "our DFT code", "energy_above_hull_meV_per_atom": 279, "magnetic_order": "none"}, "notes_on_the_results": {"notes": ["The remaining notes are on the crystal's structure and ground state.", "Its volume ends 6% smaller than in the measured structure from which it began. The calculation leaves out thermal and zero-point expansion."]}, "run_times": {"this_property": ["Our DFT code, r²SCAN+rVV10 single point with Bader charges (80 atoms, 48 k-points): 73 s on 16 vCPUs (Intel Xeon)."]}}